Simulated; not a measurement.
{"formula": "HfPt5Au2", "space_group": "I4/mmm", "property": "electric field gradients and quadrupole couplings", "method": {"name": "r²SCAN", "program": "dft", "known_error": "These runs use's own PAW data, which differ from the ground state's."}, "notes": ["The gradients are for atoms at rest. Vzz is the tensor's principal value of largest size. A coupling is the size of eQVzz/h, for the isotope's tabulated quadrupole moment Q (Stone, IAEA, INDC(NDS)-0833, 2021). A site's number counts its element's sites in the structure's order.", "Spin–orbit coupling is left out, which can move the gradients at and beside Hf, Pt and Au. In our tests it moved some heavy elements' by next to nothing, and Bi's in Bi₂Se₃ by over half."], "caution": "Some of these results are doubtful; see the notes after them.", "values": {"sites": {"Hf": {"Vzz_1e21_V_per_m2": -5.23, "asymmetry": 0.0, "isotope": "177Hf", "quadrupole_coupling_size_MHz": 426, "highest_NQR_line_MHz": 91.3}, "Pt1": {"Vzz_1e21_V_per_m2": -12.1, "asymmetry": 0.0}, "Pt2": {"Vzz_1e21_V_per_m2": -8.71, "asymmetry": 0.25}, "Au": {"Vzz_1e21_V_per_m2": 2.37, "asymmetry": 0.0, "Vzz_axis": "along c", "isotope": "197Au", "quadrupole_coupling_size_MHz": 31.3, "highest_NQR_line_MHz": 15.6}}}, "structure": {"cell": {"a": 4.056, "c": 15.85}, "sites": [["Hf", "2a", 0, 0, 0], ["Pt", "2b", 0, 0, 0.5], ["Pt", "8g", 0, 0.5, 0.1209], ["Au", "4e", 0, 0, 0.2534]], "relaxed_in": "r²SCAN", "starting_structure": "a calculated one from the Alexandria database"}, "ground_state": {"method": "r²SCAN", "program": "dft", "energy_above_hull_meV_per_atom": 37, "magnetic_order": "none"}, "notes_on_the_results": {"notes": ["By Löwdin's projections in the DFT code, Au's d orbitals hold 9.72 electrons, and dxy + dx²−y² − (dxz + dyz)/2 − dz² is +0.03, with z along the axis of Vzz. These counts move charge from anions to cations, so they compare only between sites with like neighbours, and to about 0.03 electron. A positive imbalance makes Vzz more positive, but uneven p orbitals, which aren't counted, often outweigh it.", "The gradient at Pt1 and Pt2 is what is left of large parts that cancel.", "The gradient at Au is less sure than the known error says. Those of linear gold(I) were 11 to 38% too small, and those of square-planar gold(III) up to 1.9 mm/s off, most of all where the measured one is near zero.", "At Hf, Pt1 and Pt2, a coarser mesh of k-points may change the gradient by up to a quarter, or by 0.04 × 10²¹ V/m² where it is small.", "We haven't compared a gradient at Pt1 and Pt2 with measurement, so the known error doesn't cover it."]}, "run_times": {"this_property": ["r²SCAN single point with electric field gradients (8 atoms, 3,087 k-points): 2.3 min on 4 vCPUs (Intel Xeon).", "r²SCAN single point with electric field gradients on a coarser k-mesh as a check (8 atoms, 1,600 k-points): 2.1 min on 4 vCPUs (Intel Xeon).", "r²SCAN single point (8 atoms, 800 k-points): 32 s on 4 vCPUs (AMD EPYC).", "Together these used 20 vCPU-minutes."]}}